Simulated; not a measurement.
{"formula": "Cd3BeTe4", "space_group": "P-43m", "property": "self-trapping of a carrier as a small polaron", "of": {"carrier": "hole"}, "method": {"name": "r²SCAN+rVV10 supercell at one k-point, searched from several distortions in PBEsol, with the carrier's self-interaction avoided by taking its energy from an orbital of the distorted, neutral cell and its forces from a run with a twentieth of it", "program": "VASP 6.6.1, with our DFT code for the permittivities", "known_error": "In 34 cases in oxides and halides, of which only three were free holes, it agreed with measurement on whether a carrier traps itself."}, "notes": ["The values leave out spin–orbit coupling.", "The remaining notes are on the crystal's structure and ground state.", "The gap in r²SCAN+rVV10 is typically 20 to 30% too narrow, by our tests.", "With spin–orbit coupling a gap in r²SCAN+rVV10 is usually too narrow, so it needn't be nearer the real one than the gap without."], "caution": "Some of these results are doubtful; see the notes after them.", "structure": {"cell": {"a": 6.294}, "sites": [["Cd", "3c", 0, 0.5, 0.5], ["Be", "1a", 0, 0, 0], ["Te", "4e", 0.2278, 0.2278, 0.2278]], "relaxed_in": "r²SCAN+rVV10", "starting_structure": "a calculated one, made by putting other elements into a structure from the Materials Project or the Crystallography Open Database and relaxing it with the learned potential PET-OMat"}, "values": {"trapping_energy_eV": 0.0}, "ground_state": {"method": "r²SCAN+rVV10", "program": "our DFT code", "energy_above_hull_meV_per_atom": 30, "magnetic_order": "none"}, "notes_on_the_results": {"notes": ["The supercell has 48 atoms, and its images lie 10.9 Å apart. In that cell, at one mean-value k-point, away from Γ, VASP relaxed three starting distortions with PBEsol, in which none bound the hole, and then the likeliest of them with r²SCAN+rVV10. In r²SCAN+rVV10, at that k-point, the undistorted cell's highest filled orbital is 81% on Te and 17% on Cd, counting only what lies within spheres about the atoms.", "No self-trapped hole was found. From the likeliest starting structure it spread too far to count as localised in both functionals, even when the forces that it exerts on the atoms were artificially increased. So the trapping energy is given as 0. A large polaron, wider than the cell, isn't ruled out.", "A starting distortion around a single atom was calculated for Te, and for no other element. The valence-band top is mixed with Cd's 4d levels, which r²SCAN+rVV10 puts too high. That favours a free hole, so a hole that would trap itself may have been missed."]}, "run_times": {"this_property": ["Our DFT code, r²SCAN single point, 2 runs (8 atoms): 6 s (54 k-points) and 12 s (256 k-points) on 4 vCPUs (AMD EPYC).", "Our DFT code, r²SCAN single point with band energies, 2 runs (8 atoms, 54 k-points): 6 s (bands at 8 k-points) and 7 s (bands at 19 k-points) on 4 vCPUs (AMD EPYC).", "Our DFT code, r²SCAN DFPT Γ-point phonons, permittivity and Born charges with their ground state (8 atoms, 54 k-points, 6×6×6 k-mesh for the density and further k-points of its own for the field's response): 1.8 min on 4 vCPUs (AMD EPYC).", "pydefect, finite-size charge corrections, 2 runs: 3 to 4 s each on 4 vCPUs (AMD EPYC)."]}}